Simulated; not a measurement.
{"formula": "NaTl(BF4)2", "space_group": "P-3", "property": "Bader charges", "method": {"name": "r²SCAN, with Bader's analysis of the density", "program": "our DFT code", "known_error": "In our tests on over 100 crystals, our DFT code's and VASP's mean charges of an element differed by 0.01 e in the median, and by about 0.3 e at most, in perchlorates, where our DFT code's match a calculation with all the electrons."}, "notes": ["A Bader charge is not an oxidation state: in a salt it's usually smaller, and in an alloy it also counts how the atoms share the space.", "Our own script averages the atoms' charges, and gives any maximum of the density on a bond between two like atoms of a non-metal or metalloid to those atoms.", "The values leave out spin–orbit coupling.", "The remaining notes are on the crystal's structure and ground state.", "Without spin–orbit coupling, the gap in r²SCAN of a halide of Tl or Pb is typically about 10% too narrow.", "With spin–orbit coupling a gap in r²SCAN is usually too narrow, so it needn't be nearer the real one than the gap without."], "structure": {"cell": {"a": 5.101, "c": 7.927}, "sites": [["Na", "1a", 0, 0, 0], ["Tl", "1b", 0, 0, 0.5], ["B", "2d", "1/3", "2/3", 0.2411], ["F", "2d", "1/3", "2/3", 0.4189], ["F", "6g", 0.1089, 0.3824, 0.1839]], "relaxed_in": "r²SCAN", "starting_structure": "a calculated one from the Alexandria database"}, "values": {"mean_charges_e": {"Na": 0.92, "Tl": 0.94, "B": 2.52, "F": -0.86}, "mean_basin_volumes_Å3": {"Na": 8.2, "Tl": 29.3, "B": 1.0, "F": 16.1}}, "ground_state": {"method": "r²SCAN", "program": "our DFT code", "energy_above_hull_meV_per_atom": 7, "magnetic_order": "none"}, "notes_on_the_results": {"notes": ["The basins leave out 6% of the cell, where the density is under 0.001 electrons per bohr³."]}, "run_times": {"this_property": ["Our DFT code, r²SCAN single point with Bader charges (12 atoms, 288 k-points): 23 s on 4 vCPUs (Intel Xeon)."]}}